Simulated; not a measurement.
{"formula": "LaTi0.5Co0.5O3", "space_group": "Pnma", "property": "random alloy", "of": {"alloy": "LaTi1-xCoxO3", "x": 0.5}, "method": {"name": "r²SCAN+U (U = 2.3 eV on Co and 1.4 eV on Ti) on a special quasirandom cell of 80 atoms, at 0 K and without the entropy of mixing; the gap is HSE06's without spin–orbit coupling, from that cell's highest filled level to its lowest empty one", "program": "The DFT code, and icet 4.0 for the arrangement", "known_error": "In our tests on 44 magnetic insulators of 3d metals, HSE06 missed the measured gap, mostly an edge of absorption, by 0.7 eV on average, and was usually too wide."}, "notes": ["Those differ slightly, which adds to the error of any difference between the runs, and can by itself fail a check.", "The gap is that of one small arrangement, whose outermost levels may lie on a few atoms, so it can differ in a larger cell.", "HSE06 can hold up the moments of an open d shell, and open a false gap in a compound that is really a metal, or make a real gap far too wide.", "r²SCAN+U can choose the wrong magnetic order for an end member, or give one to a crystal that really has none.", "The distances are means over each shared site's 6 nearest atoms.", "The formation energy is relative to double hcp La, Co's fitted energy, Ti's fitted energy and O₂'s fitted energy."], "caution": "Some of these results are doubtful; see the notes after them.", "structure": {"cell": {"a": 5.652, "b": 7.883, "c": 5.562}, "sites": [["La", "4c", 0.0421, 0.25, 0.4915], [{"Ti": 0.5, "Co": 0.5}, "4a", 0, 0, 0], ["O", "4c", 0.4806, 0.25, 0.58], ["O", "8d", 0.2102, 0.543, 0.7091]], "relaxed_in": "r²SCAN+U", "starting_structure": "one between the relaxed LaTiO3 and LaCoO3, both begun in the structure of LaTiO3, which is a measured one from the Crystallography Open Database"}, "values": {"band_gap_eV": 2.7, "mixing_energy_meV_per_atom": -174.2, "interaction_parameter_eV_per_shared_site": -3.484, "formation_energy_eV_per_atom": -3.234, "net_spin_moment_μB_per_atom": 0.0, "mean_sizes_of_spin_moments_in_atomic_spheres_μB": {"Co": 2.55}, "density_g_per_cm3": 6.44, "volume_Å3_per_atom": 12.39, "volume_above_vegards_law_percent": 1.0, "mean_nearest_neighbour_distances_Å": {"Ti–O": 1.97, "Co–O": 2.09}}, "ground_state": {"method": "r²SCAN+U", "program": "dft", "energy_above_hull_meV_per_atom": 16}, "notes_on_the_results": {"notes": ["LaCoO3 keeps this space group, but differs much from LaTiO3 in its atoms' places or its cell's shape, and the mixing energy and Vegard's law are taken from that form.", "Among measured and predicted phases the hull is of La2CoTiO6 (P2_1/c), and lies 190 meV per atom below those end members.", "The cell's spins were started in the antiferromagnetic order that was found for LaCoO3, with its ions' orbitals filled as in the end members. No other start was tried, so a lower state may exist, and a real alloy's spins may be disordered. The mixing energy is taken from each end member's own lowest state, which for LaTiO3 is antiferromagnetic.", "A U can give moments to a compound with one d electron that really has none, as it does the metal SrVO₃, and VO₂, whose ions really pair. An end member here has similarly small moments, so the alloy's values may share that doubt.", "The structure is the supercell's average, in LaTiO3's symmetry, and the atoms lie up to 0.18 Å from its sites. A learned potential took the relaxation's first steps, and DFT finished it.", "The crystal lies 16 meV per atom above another structure of this formula, one from the Materials Project in space group P2_1/c. That structure has a formation energy of −3.250 eV per atom and 12.4 Å³ per atom, and is listed with 20 atoms in its primitive cell. On its own mesh of k-points, that structure's gap is 2.6 eV in r²SCAN+U (a full calculation may find another magnetic order, and a gap that differs by about 1 eV).", "The CoO on the hull lies 4 meV per atom below its usual form, which is in space group Fm-3m (COD 1533087)."]}, "run_times": {"this_property": ["r²SCAN+U single point, 29 runs (20 atoms): from 8 s (72 k-points, light settings) to 37 s (36 k-points, spin-polarised) on 4 vCPUs (AMD EPYC), summing to 10 min.", "r²SCAN+U single point, 36 runs (spin-polarised): from 9 s (20 atoms, 72 k-points, light settings) to 14 min (80 atoms, 48 k-points) on 16 vCPUs, summing to 27 min.", "r²SCAN+U search for the lowest filling of the orbitals, 8 runs (20 atoms, spin-polarised, light settings): from 11 s to 8.9 min (both of those: 18 k-points) on 4 vCPUs (AMD EPYC), summing to 31 min.", "r²SCAN+U relaxation, 12 runs: from 17 s (20 atoms, 36 k-points, spin-polarised, 6 steps) to 5.9 min (80 atoms, 12 k-points, spin-polarised, 5 steps) on 16 vCPUs (AMD EPYC), summing to 13 min.", "r²SCAN+U single point with band energies, 6 runs (spin-polarised): from 21 s (20 atoms, 150 k-points, bands at 43 k-points) to 22 min (80 atoms, 48 k-points, bands at 81 k-points) on 16 vCPUs (AMD EPYC), summing to 42 min.", "The learned potential PET-OMat, first guess at the structure, which DFT may not use (20 atoms): 11 s on 4 vCPUs (AMD EPYC).", "r²SCAN+U single point (20 atoms, 36 k-points, spin-polarised): 3.3 min on 4 vCPUs (AMD EPYC).", "r²SCAN+U single point, 3 runs (20 atoms, 36 k-points, spin-polarised): 22 to 39 s each on 4 vCPUs (AMD EPYC), summing to 93 s.", "r²SCAN+U relaxation, 3 runs (20 atoms, spin-polarised): from 38 s (160 k-points, 4 steps) to 89 s (160 k-points, 7 steps) on 16 vCPUs (AMD EPYC), summing to 3.5 min.", "The learned potential PET-OMat, relaxations of the shaken end members, with the choice of their supercell (80 atoms): 43 s on 4 vCPUs (AMD EPYC).", "icet and the learned potential PET-OMat, search for a special quasirandom structure, and its relaxation to start DFT from (80 atoms): 59 s on 4 vCPUs (AMD EPYC).", "r²SCAN+U relaxation, unconverged (80 atoms, 12 k-points, spin-polarised, 6 steps): 11 min on 16 vCPUs (AMD EPYC).", "HSE06 single point with band energies (80 atoms, 8 k-points, bands at 1 k-point, spin-polarised): 8.6 min on 32 vCPUs (AMD EPYC).", "Together these used 34 vCPU-hours.", "Its runs, timed or not, include those on its pure end members."]}}